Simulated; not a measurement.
{"formula": "Ge3F8", "space_group": "P2_1/c", "property": "lattice thermal conductivity", "of": {"temperature_K": 300}, "method": {"name": "the phonons' Boltzmann equation with three-phonon, four-phonon and isotope scattering, and wave-like tunnelling between branches, on forces from r²SCAN+rVV10", "program": "The DFT code, phono3py 4.13 and FourPhonon 1.3, with our own scripts for the force constants", "known_error": "Our test against measurement left out runs that failed such a check."}, "notes": ["An element's sites are numbered in the order in which the structure lists them.", "Wavevectors q are in the reciprocal axes of the conventional cell.", "The remaining notes are on the crystal's structure and ground state.", "The gap of a halide in r²SCAN+rVV10 is typically 25 to 35% too narrow, by our tests."], "caution": "Some of these results are doubtful; see the notes after them.", "values": {"conductivity_W_per_m_K": null}, "structure": {"cell": {"a": 4.86, "b": 5.038, "c": 12.606, "beta": 111.89}, "sites": [["Ge", "2a", 0, 0, 0], ["Ge", "4e", 0.3748, 0.0926, 0.3317], ["F", "4e", 0.0159, 0.5602, 0.3623], ["F", "4e", 0.219, 0.6952, 0.0584], ["F", "4e", 0.3317, 0.1867, 0.0375], ["F", "4e", 0.4127, 0.0799, 0.752]], "relaxed_in": "r²SCAN+rVV10", "starting_structure": "a calculated one from the Materials Project"}, "ground_state": {"method": "r²SCAN+rVV10", "program": "dft", "energy_above_hull_meV_per_atom": 0, "magnetic_order": "none"}, "notes_on_the_results": {"notes": ["The conductivity isn't settled, since much of the heat would pass by tunnelling between modes, which this method overestimates in a crystal of weakly bound layers, chains or molecules.", "The solution itself came to 1.14 W/(m K), as a mean over directions. That and the figures below may be far off, and count as no values. The force constants were fitted to the forces in 70 randomly displaced supercells, with Born charges found by perturbation theory with r²SCAN.", "By direction, the solution came to 0.80 W/(m K) along a, 1.27 along b and 1.08 along c, and its principal values are 0.69, 1.27 and 1.45. The lowest lies 22° from a. The lowest isn't settled, since much of it is tunnelling between modes, which this method overestimates across weakly bound layers or chains.", "The heat capacity is 2.67 MJ/(m³ K). In displacements as large as classical thermal motion's, the cubic forces are 17% of the harmonic ones. The strongest bonds set that figure, which says little of a loosely held atom. Over all the modes, most of which carry little heat, the phonons' widths are on average 5.4% of their frequencies. Four-phonon collisions make 14% of the scattering of those that carry the heat.", "Half of the heat is carried by phonons below 42 cm⁻¹, and nine tenths below 329, in a spectrum that reaches 675. Half is carried by free paths of over 5.1 nm, in modes that hold 1.2% of the heat capacity. Half is carried by phonons that are faster than 1.8 km/s, and half by those that live longer than 3.0 ps. These medians follow whichever modes still carry the heat, so more scattering can raise them.", "By frequency, in steps of 50 cm⁻¹ from zero, the shares of the heat are 57, 22, 5, 3, 2, 1, 2, 2, 1 and 2%, with 4% above 500. By branch, counted from the lowest at each wavevector, the first 6 carry 20, 20, 19, 4, 6 and 3%, and the other 60 together 29%.", "These are the 8 modes with the largest shares of the heat on this mesh of 297 wavevectors, each with its number of equivalent wavevectors, its frequency, speed and lifetime, and their joint share: branch 3 at q = (0, 1/9, 0), ×2, 30 cm⁻¹, 3.9 km/s, 12 ps, 4.1%; branch 3 at q = (1/11, 0, 0), ×2, 24 cm⁻¹, 3.7 km/s, 11 ps, 3.0%; branch 3 at q = (1/11, 1/9, 0), ×4, 37 cm⁻¹, 3.6 km/s, 5.2 ps, 2.6%; branch 2 at q = (1/11, 0, 0), ×2, 15 cm⁻¹, 2.5 km/s, 18 ps, 2.1%; branch 2 at q = (1/11, 1/9, 0), ×4, 23 cm⁻¹, 2.3 km/s, 9.7 ps, 1.9%; branch 2 at q = (0, 1/9, 0), ×2, 18 cm⁻¹, 2.3 km/s, 15 ps, 1.9%; branch 2 at q = (1/11, 0, −1/3), ×2, 18 cm⁻¹, 2.3 km/s, 12 ps, 1.8%; branch 3 at q = (1/11, 0, −1/3), ×2, 31 cm⁻¹, 3.2 km/s, 6.3 ps, 1.8%. The modes nearest Γ also stand for the longer waves that the mesh misses, so their shares, and those of the lowest frequencies, depend on the mesh.", "It would be 12% higher without four-phonon scattering, the same with one isotope of each element, and the same by relaxation times, which treat every collision as resisting the flow. Tunnelling between modes gives 35% of it, or 0.40 W/(m K), which is left out of the shares of the heat above. Our own correction for the longest sound waves, which phono3py's mesh samples poorly, gives 9% of the conductivity. In grains of 100 nm, whose walls scatter every phonon, it is 1.06 W/(m K), or 93% as much. Of the heat in those grains, tunnelling aside, half is carried below 48 cm⁻¹ and nine tenths below 363, and the lowest three branches carry 54%. Tunnelling isn't calculated again for the mean values without four-phonon scattering, with one isotope of each element and in grains, but is held at 0.40 W/(m K).", "By the fitted force constants, the lowest optical mode at Γ is 50 cm⁻¹, with 61% of its kinetic energy on Ge (32% on Ge2 and 29% on Ge1) and 39% on F (14% on F2 and 13% on F3); and the lowest mode of the waves that double the cell, at q = (0, 0, 1/2), is 28 cm⁻¹, with 61% of its kinetic energy on Ge (43% on Ge2 and 18% on Ge1) and 39% on F (10% on F3 and 10% on F1). Under 40 cm⁻¹ the fit can be off by tens of cm⁻¹, and can hide a weak instability.", "At 300 K its phonons are strongly damped. Heat then also shifts their frequencies, which is left out, and can change the value by a third or more.", "A separate calculation of its harmonic spectrum, by frozen waves, found no imaginary mode at its own wavevectors."]}, "run_times": {"this_property": ["Drawing of randomly displaced supercells: 2 s on 4 vCPUs (Intel Xeon).", "r²SCAN+rVV10 single point, 74 runs: from 7 s (66 atoms, 4 k-points) to 27 s (110 atoms, 2×2×2 k-mesh) on 16 vCPUs (AMD EPYC), summing to 15 min.", "r²SCAN DFPT permittivity and Born charges with their ground state (22 atoms, 32 k-points, further k-points of its own for the field's response): 14 s on 16 vCPUs (AMD EPYC).", "phono3py and FourPhonon, phonon Boltzmann transport with three-phonon scattering and randomly sampled four-phonon processes, after a fit of force constants to given forces (22 atoms, 297 three-phonon q-points): 7.0 min on 16 vCPUs (Intel Xeon).", "Together these used 6.0 vCPU-hours."]}}